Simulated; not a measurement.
{"material": "amorphous Al₀.₈Nd₀.₂O₁.₅ on 4H-SiC", "family": "amorphous insulators on GaN and silicon carbide", "design": {"channel": "4H-SiC", "host": "Al", "guest": "Nd", "share": 0.2, "nitrogen": 0}, "what": "one periodic stack of amorphous Al₀.₈Nd₀.₂O₁.₅ and 4H-SiC(0001), with two interfaces", "formula": "Al35Nd9C120H24O78Si120", "method": "Quenched from the melt with the learned potential PET-MAD, and partly relaxed in r²SCAN (our DFT code) with the channel's inner planes held. The barriers use this stack's line-up, HSE06 edges for the channel, and dielectric-dependent PBE0 edges for the vibrating glass. The channel is two mirrored halves, whose backs are capped with hydrogen and face each other across a gap.", "check_against_measurements": {"summary": "Barriers for holes were compared with 18 photoemission values from three groups, mostly of simple oxides on GaN. A change of insulator within one group's values was 0.63 eV off, against 1.03 eV for predicting no change, but among the metal oxides alone it was hardly better than predicting no change. Barriers for electrons failed the same check (1.6 eV off, no better than no change), and oxynitrides, the interface's own dipole and the other properties are unchecked.", "properties": {"barrier for holes": {"bar": "missed, with an error in a change of 0.63 eV, where 0.5 was allowed and predicting no change gives 1.03", "least_change_taken_as_resolved": "0.65 eV"}}, "failed": {"barrier for electrons": "an error in a change of 1.63 eV, against a bar of 0.50 and 1.60 for predicting no change"}}, "known_limit": "Against 12 measured cases on GaN and SiC, ten of this method's conduction edges were within about 0.8 eV, as often high as low. MgO's was about 3 eV too low, and that of an oxide of Al and Ti 1.5 eV too high. So a change in the barrier for electrons between insulators was no better than predicting none. Where our DFT code holds a lanthanide's 4f shell in the core, it uses pslibrary's PAW files with an added f projector. That projector was set by agreement with VASP, so a repeat in VASP isn't wholly independent.", "caveats": ["The learned potential treated Nd as La. DFT has Nd with its 4f shell in the core, so the edges leave out any 4f levels.", "By our own rule, a cell is partly crystallised if its cations' strongest Bragg peak is over half a perfect crystal's. Glassy ones have 0.15 to 0.4 of it, and some lie between.", "The hybrid's gaps of these glasses can miss those of real films by about 2 eV either way. Silica's is 9.9 eV against a measured 8.9 (Afanas'ev and Stesmans, 2000), and MgO's barriers on GaN are 2.3 eV for holes and 0.1 for electrons, against a measured 1.2 and 2.8 (Supardan and colleagues, 2019)."], "against_photoemission": "This very pair wasn't compared. In the check's Al₂O₃ on 4H-SiC, the insulator's conduction edge over the channel's valence edge is 0.82 eV below one group's measured value, and the barrier for holes is 0.71 eV above one group's measured value. This design may miss by another amount.", "quench_ps": 13.8, "partly_crystallised": false, "strongest_bragg_peak_of_the_cations": 0.19, "barriers_ev": {"electrons": 1.324, "holes": 2.263}, "r2scan_gap_at_one_k_point_ev": 2.788, "largest_force_left_ev_angstrom": 0.131, "structure_from_learned_potential": {"lattice_angstrom": [[9.228, 5.328, 0.0], [-9.228, 5.328, 0.0], [0.0, 0.0, 44.874]], "sites_fractional": [["Si", 0.0016, 0.505, 0.6132], ["Si", 0.1676, 0.8298, 0.6096], ["Si", 0.0051, 0.9995, 0.6109], ["Si", 0.169, 0.3317, 0.6107], ["Si", 0.3375, 0.6696, 0.6091], ["Si", 0.3337, 0.163, 0.6096], ["Si", 0.4962, 0.4966, 0.6095], ["Si", 0.6669, 0.8357, 0.611], ["Si", 0.4991, 0.0018, 0.6089], ["Si", 0.667, 0.3326, 0.6107], ["Si", 0.8245, 0.6603, 0.613], ["Si", 0.8424, 0.1661, 0.6127], ["C", 0.1673, 0.6645, 0.5967], ["C", 0.3323, 0.9979, 0.5952], ["C", 0.1681, 0.1655, 0.5963], ["C", 0.3318, 0.4991, 0.5964], ["C", 0.503, 0.8368, 0.5956], ["C", 0.5001, 0.3307, 0.5962], ["C", 0.6644, 0.6668, 0.5972], ["C", 0.8376, 0.9997, 0.5977], ["C", 0.6725, 0.1672, 0.5981], ["C", 0.8336, 0.5004, 0.5978], ["C", 0.9964, 0.8284, 0.5982], ["C", 0.0021, 0.3362, 0.5984], ["Si", 0.1663, 0.6658, 0.5545], ["Si", 0.333, 0.9995, 0.5538], ["Si", 0.1667, 0.1664, 0.5543], ["Si", 0.3327, 0.4996, 0.5543], ["Si", 0.5006, 0.834, 0.554], ["Si", 0.5, 0.3328, 0.5543], ["Si", 0.6667, 0.667, 0.5548], ["Si", 0.8341, 0.0001, 0.5549], ["Si", 0.6685, 0.1671, 0.555], ["Si", 0.8335, 0.5004, 0.5552], ["Si", 0.9985, 0.8321, 0.5551], ["Si", 0.0, 0.3342, 0.5553], ["C", 0.1667, 0.5, 0.5407], ["C", 0.3333, 0.8333, 0.5407], ["C", 0.1667, 1.0, 0.5407], ["C", 0.3333, 0.3333, 0.5407], ["C", 0.5, 0.6667, 0.5407], ["C", 0.5, 0.1667, 0.5407], ["C", 0.6667, 0.5, 0.5407], ["C", 0.8333, 0.8333, 0.5407], ["C", 0.6667, 1.0, 0.5407], ["C", 0.8333, 0.3333, 0.5407], ["C", 0.0, 0.6667, 0.5407], ["C", 0.0, 0.1667, 0.5407], ["Si", 0.1667, 0.5, 0.4985], ["Si", 0.3333, 0.8333, 0.4985], ["Si", 0.1667, 1.0, 0.4985], ["Si", 0.3333, 0.3333, 0.4985], ["Si", 0.5, 0.6667, 0.4985], ["Si", 0.5, 0.1667, 0.4985], ["Si", 0.6667, 0.5, 0.4985], ["Si", 0.8333, 0.8333, 0.4985], ["Si", 0.6667, 1.0, 0.4985], ["Si", 0.8333, 0.3333, 0.4985], ["Si", 0.0, 0.6667, 0.4985], ["Si", 0.0, 0.1667, 0.4985], ["C", 0.1667, 0.6667, 0.4844], ["C", 0.3333, 0.0, 0.4844], ["C", 0.1667, 0.1667, 0.4844], ["C", 0.3333, 0.5, 0.4844], ["C", 0.5, 0.8333, 0.4844], ["C", 0.5, 0.3333, 0.4844], ["C", 0.6667, 0.6667, 0.4844], ["C", 0.8333, 0.0, 0.4844], ["C", 0.6667, 0.1667, 0.4844], ["C", 0.8333, 0.5, 0.4844], ["C", 0.0, 0.8333, 0.4844], ["C", 0.0, 0.3333, 0.4844], ["Si", 0.1667, 0.6667, 0.4424], ["Si", 0.3333, 0.0, 0.4424], ["Si", 0.1667, 0.1667, 0.4424], ["Si", 0.3333, 0.5, 0.4424], ["Si", 0.5, 0.8333, 0.4424], ["Si", 0.5, 0.3333, 0.4424], ["Si", 0.6667, 0.6667, 0.4424], ["Si", 0.8333, 0.0, 0.4424], ["Si", 0.6667, 0.1667, 0.4424], ["Si", 0.8333, 0.5, 0.4424], ["Si", 0.0, 0.8333, 0.4424], ["Si", 0.0, 0.3333, 0.4424], ["C", 1.0, 0.5, 0.4285], ["C", 0.1667, 0.8333, 0.4285], ["C", 0.0, 0.0, 0.4285], ["C", 0.1667, 0.3333, 0.4285], ["C", 0.3333, 0.6667, 0.4285], ["C", 0.3333, 0.1667, 0.4285], ["C", 0.5, 0.5, 0.4285], ["C", 0.6667, 0.8333, 0.4285], ["C", 0.5, 1.0, 0.4285], ["C", 0.6667, 0.3333, 0.4285], ["C", 0.8333, 0.6667, 0.4285], ["C", 0.8333, 0.1667, 0.4285], ["Si", 1.0, 0.5, 0.3863], ["Si", 0.1667, 0.8333, 0.3863], ["Si", 0.0, 0.0, 0.3863], ["Si", 0.1667, 0.3333, 0.3863], ["Si", 0.3333, 0.6667, 0.3863], ["Si", 0.3333, 0.1667, 0.3863], ["Si", 0.5, 0.5, 0.3863], ["Si", 0.6667, 0.8333, 0.3863], ["Si", 0.5, 1.0, 0.3863], ["Si", 0.6667, 0.3333, 0.3863], ["Si", 0.8333, 0.6667, 0.3863], ["Si", 0.8333, 0.1667, 0.3863], ["C", 0.1667, 0.6667, 0.3722], ["C", 0.3333, 0.0, 0.3722], ["C", 0.1667, 0.1667, 0.3722], ["C", 0.3333, 0.5, 0.3722], ["C", 0.5, 0.8333, 0.3722], ["C", 0.5, 0.3333, 0.3722], ["C", 0.6667, 0.6667, 0.3722], ["C", 0.8333, 0.0, 0.3722], ["C", 0.6667, 0.1667, 0.3722], ["C", 0.8333, 0.5, 0.3722], ["C", 0.0, 0.8333, 0.3722], ["C", 0.0, 0.3333, 0.3722], ["H", 0.1667, 0.6667, 0.3484], ["H", 0.3333, 0.0, 0.3484], ["H", 0.1667, 0.1667, 0.3484], ["H", 0.3333, 0.5, 0.3484], ["H", 0.5, 0.8333, 0.3484], ["H", 0.5, 0.3333, 0.3484], ["H", 0.6667, 0.6667, 0.3484], ["H", 0.8333, 0.0, 0.3484], ["H", 0.6667, 0.1667, 0.3484], ["H", 0.8333, 0.5, 0.3484], ["H", 0.0, 0.8333, 0.3484], ["H", 0.0, 0.3333, 0.3484], ["Si", 0.9974, 0.5063, 0.0027], ["Si", 0.1636, 0.8346, 0.0002], ["Si", 0.0063, 0.0056, 0.9992], ["Si", 0.1602, 0.3379, 0.9985], ["Si", 0.328, 0.6712, 0.9989], ["Si", 0.3355, 0.1681, 0.0022], ["Si", 0.4987, 0.4982, 0.9999], ["Si", 0.6667, 0.8369, 0.9988], ["Si", 0.5044, 0.0078, 0.9987], ["Si", 0.666, 0.337, 0.0019], ["Si", 0.8323, 0.6698, 0.9998], ["Si", 0.8325, 0.1725, 1.0], ["C", 0.1651, 0.6706, 0.015], ["C", 0.3326, 0.9995, 0.0138], ["C", 0.1679, 0.1733, 0.0132], ["C", 0.3313, 0.5029, 0.0121], ["C", 0.4989, 0.8363, 0.0126], ["C", 0.4996, 0.3347, 0.0155], ["C", 0.6648, 0.6683, 0.0131], ["C", 0.8363, 0.0049, 0.0124], ["C", 0.6681, 0.1712, 0.0148], ["C", 0.8309, 0.5044, 0.015], ["C", 0.9985, 0.8368, 0.0139], ["C", 0.9982, 0.3376, 0.0145], ["Si", 0.1669, 0.6677, 0.0566], ["Si", 0.3334, 0.9994, 0.056], ["Si", 0.1665, 0.168, 0.0559], ["Si", 0.3328, 0.5005, 0.0554], ["Si", 0.4996, 0.8337, 0.0553], ["Si", 0.5, 0.3336, 0.0569], ["Si", 0.6663, 0.667, 0.0557], ["Si", 0.8339, 0.0008, 0.0554], ["Si", 0.6669, 0.1672, 0.0564], ["Si", 0.8328, 0.5008, 0.0568], ["Si", 0.9996, 0.834, 0.0561], ["Si", 0.9998, 0.3337, 0.0564], ["C", 0.1667, 0.5, 0.07], ["C", 0.3333, 0.8333, 0.07], ["C", 0.1667, 1.0, 0.07], ["C", 0.3333, 0.3333, 0.07], ["C", 0.5, 0.6667, 0.07], ["C", 0.5, 0.1667, 0.07], ["C", 0.6667, 0.5, 0.07], ["C", 0.8333, 0.8333, 0.07], ["C", 0.6667, 1.0, 0.07], ["C", 0.8333, 0.3333, 0.07], ["C", 0.0, 0.6667, 0.07], ["C", 0.0, 0.1667, 0.07], ["Si", 0.1667, 0.5, 0.1122], ["Si", 0.3333, 0.8333, 0.1122], ["Si", 0.1667, 1.0, 0.1122], ["Si", 0.3333, 0.3333, 0.1122], ["Si", 0.5, 0.6667, 0.1122], ["Si", 0.5, 0.1667, 0.1122], ["Si", 0.6667, 0.5, 0.1122], ["Si", 0.8333, 0.8333, 0.1122], ["Si", 0.6667, 1.0, 0.1122], ["Si", 0.8333, 0.3333, 0.1122], ["Si", 0.0, 0.6667, 0.1122], ["Si", 0.0, 0.1667, 0.1122], ["C", 0.1667, 0.6667, 0.1263], ["C", 0.3333, 0.0, 0.1263], ["C", 0.1667, 0.1667, 0.1263], ["C", 0.3333, 0.5, 0.1263], ["C", 0.5, 0.8333, 0.1263], ["C", 0.5, 0.3333, 0.1263], ["C", 0.6667, 0.6667, 0.1263], ["C", 0.8333, 0.0, 0.1263], ["C", 0.6667, 0.1667, 0.1263], ["C", 0.8333, 0.5, 0.1263], ["C", 0.0, 0.8333, 0.1263], ["C", 0.0, 0.3333, 0.1263], ["Si", 0.1667, 0.6667, 0.1683], ["Si", 0.3333, 0.0, 0.1683], ["Si", 0.1667, 0.1667, 0.1683], ["Si", 0.3333, 0.5, 0.1683], ["Si", 0.5, 0.8333, 0.1683], ["Si", 0.5, 0.3333, 0.1683], ["Si", 0.6667, 0.6667, 0.1683], ["Si", 0.8333, 0.0, 0.1683], ["Si", 0.6667, 0.1667, 0.1683], ["Si", 0.8333, 0.5, 0.1683], ["Si", 0.0, 0.8333, 0.1683], ["Si", 0.0, 0.3333, 0.1683], ["C", 1.0, 0.5, 0.1822], ["C", 0.1667, 0.8333, 0.1822], ["C", 0.0, 0.0, 0.1822], ["C", 0.1667, 0.3333, 0.1822], ["C", 0.3333, 0.6667, 0.1822], ["C", 0.3333, 0.1667, 0.1822], ["C", 0.5, 0.5, 0.1822], ["C", 0.6667, 0.8333, 0.1822], ["C", 0.5, 1.0, 0.1822], ["C", 0.6667, 0.3333, 0.1822], ["C", 0.8333, 0.6667, 0.1822], ["C", 0.8333, 0.1667, 0.1822], ["Si", 1.0, 0.5, 0.2244], ["Si", 0.1667, 0.8333, 0.2244], ["Si", 0.0, 0.0, 0.2244], ["Si", 0.1667, 0.3333, 0.2244], ["Si", 0.3333, 0.6667, 0.2244], ["Si", 0.3333, 0.1667, 0.2244], ["Si", 0.5, 0.5, 0.2244], ["Si", 0.6667, 0.8333, 0.2244], ["Si", 0.5, 1.0, 0.2244], ["Si", 0.6667, 0.3333, 0.2244], ["Si", 0.8333, 0.6667, 0.2244], ["Si", 0.8333, 0.1667, 0.2244], ["C", 0.1667, 0.6667, 0.2385], ["C", 0.3333, 0.0, 0.2385], ["C", 0.1667, 0.1667, 0.2385], ["C", 0.3333, 0.5, 0.2385], ["C", 0.5, 0.8333, 0.2385], ["C", 0.5, 0.3333, 0.2385], ["C", 0.6667, 0.6667, 0.2385], ["C", 0.8333, 0.0, 0.2385], ["C", 0.6667, 0.1667, 0.2385], ["C", 0.8333, 0.5, 0.2385], ["C", 0.0, 0.8333, 0.2385], ["C", 0.0, 0.3333, 0.2385], ["H", 0.1667, 0.6667, 0.2623], ["H", 0.3333, 0.0, 0.2623], ["H", 0.1667, 0.1667, 0.2623], ["H", 0.3333, 0.5, 0.2623], ["H", 0.5, 0.8333, 0.2623], ["H", 0.5, 0.3333, 0.2623], ["H", 0.6667, 0.6667, 0.2623], ["H", 0.8333, 0.0, 0.2623], ["H", 0.6667, 0.1667, 0.2623], ["H", 0.8333, 0.5, 0.2623], ["H", 0.0, 0.8333, 0.2623], ["H", 0.0, 0.3333, 0.2623], ["O", 0.4599, 0.9175, 0.7497], ["Nd", 0.1643, 0.9499, 0.7379], ["Al", 0.6045, 0.3338, 0.8882], ["Al", 0.1178, 0.4991, 0.8789], ["O", 0.5455, 0.4128, 0.8599], ["O", 0.3632, 0.5993, 0.7337], ["O", 0.1825, 0.3686, 0.8188], ["O", 0.5461, 0.7481, 0.9074], ["Nd", 0.2177, 0.8928, 0.873], ["Al", 0.4828, 0.876, 0.9023], ["O", 0.8944, 0.5363, 0.7059], ["O", 0.0701, 0.7912, 0.8027], ["O", 0.0274, 0.5134, 0.7879], ["O", 0.0263, 0.0117, 0.6486], ["O", 0.5213, 0.7029, 0.8368], ["Al", 0.8266, 0.5153, 0.9364], ["O", 0.9909, 0.5124, 0.9658], ["O", 0.4515, 0.5533, 0.7858], ["Nd", 0.7506, 0.1131, 0.8501], ["O", 0.7438, 0.1704, 0.747], ["Al", 0.4984, 0.323, 0.9426], ["O", 0.3312, 0.7623, 0.8054], ["Al", 0.9878, 0.8273, 0.9386], ["O", 0.3038, 0.8131, 0.9136], ["O", 0.6743, 0.8411, 0.9631], ["O", 0.8733, 0.1657, 0.6495], ["Nd", 0.317, 0.5169, 0.6846], ["O", 0.6386, 0.9383, 0.7973], ["O", 0.1948, 0.6612, 0.8582], ["O", 0.0007, 0.5218, 0.6499], ["O", 0.7916, 0.7849, 0.8054], ["O", 0.1306, 0.3275, 0.7643], ["O", 0.6016, 0.1282, 0.6946], ["Al", 0.4787, 0.2165, 0.786], ["O", 0.3286, 0.237, 0.7864], ["Nd", 0.8253, 0.5235, 0.7564], ["O", 0.3615, 0.6899, 0.645], ["Al", 0.458, 0.3132, 0.7263], ["Al", 0.4743, 0.1516, 0.6724], ["O", 0.4947, 0.473, 0.9638], ["Al", 0.7091, 0.8866, 0.9262], ["O", 0.7926, 0.6402, 0.6498], ["Al", 0.0325, 0.1764, 0.6698], ["O", 0.66, 0.8511, 0.6476], ["O", 0.9787, 0.8376, 0.8601], ["O", 0.4784, 0.1787, 0.7462], ["Al", 0.3745, 0.7322, 0.8428], ["O", 0.2889, 0.2962, 0.7224], ["Al", 0.1037, 0.2366, 0.729], ["O", 0.0409, 0.8243, 0.6912], ["O", 0.6914, 0.2892, 0.8601], ["O", 0.2988, 0.6654, 0.9628], ["Al", 0.833, 0.8493, 0.7677], ["O", 0.2028, 0.6643, 0.6968], ["O", 0.115, 0.5082, 0.9186], ["Al", 0.4682, 0.9267, 0.7889], ["Al", 0.6726, 0.4054, 0.8341], ["Al", 0.9802, 0.3628, 0.9442], ["O", 0.6494, 0.7652, 0.7585], ["Al", 0.6212, 0.4896, 0.6689], ["O", 0.267, 0.4631, 0.8771], ["Al", 0.9664, 0.972, 0.8818], ["O", 0.3279, 0.1383, 0.646], ["O", 0.1454, 0.8207, 0.9635], ["O", 0.8578, 0.8623, 0.9161], ["O", 0.4882, 0.8224, 0.6991], ["O", 0.6645, 0.4814, 0.9149], ["Al", 0.5939, 0.734, 0.7998], ["Al", 0.9242, 0.7553, 0.8249], ["Al", 0.0518, 0.6616, 0.6811], ["O", 0.53, 0.0371, 0.9636], ["O", 0.6055, 0.6095, 0.6959], ["Al", 0.5687, 0.0849, 0.7319], ["O", 0.4582, 0.0661, 0.8049], ["Nd", 0.3485, 0.5118, 0.9269], ["O", 0.6479, 0.3622, 0.7966], ["O", 0.9921, 0.6735, 0.9199], ["O", 0.8356, 0.194, 0.9631], ["Al", 0.2072, 0.1206, 0.9383], ["O", 0.3472, 0.1689, 0.9656], ["O", 0.1925, 0.7557, 0.751], ["O", 0.1673, 0.8285, 0.6458], ["O", 0.7967, 0.9441, 0.8688], ["O", 0.03, 0.0752, 0.7038], ["O", 0.6563, 0.3305, 0.6473], ["Nd", 0.8132, 0.8183, 0.6914], ["O", 0.1704, 0.3178, 0.6471], ["Al", 0.041, 0.3598, 0.7949], ["O", 0.8434, 0.669, 0.9629], ["Al", 0.3383, 0.7519, 0.7259], ["O", 0.3107, 0.0345, 0.6953], ["Al", 0.7901, 0.0867, 0.7752], ["O", 0.0398, 0.0081, 0.9624], ["O", 0.8252, 0.3465, 0.9235], ["Al", 0.6649, 0.1708, 0.9385], ["Nd", 0.8346, 0.3167, 0.6868], ["O", 0.4608, 0.9001, 0.8638], ["O", 0.9109, 0.0328, 0.7614], ["O", 0.6578, 0.0214, 0.9149], ["O", 0.1073, 0.1339, 0.8677], ["Al", 0.1622, 0.6878, 0.939], ["Al", 0.1483, 0.3032, 0.8564], ["O", 0.5282, 0.3269, 0.6907], ["Al", 0.2942, 0.3771, 0.7881], ["O", 0.9083, 0.7719, 0.7458], ["Al", 0.1546, 0.699, 0.7885], ["O", 0.9945, 0.3284, 0.864], ["O", 0.8744, 0.211, 0.804], ["O", 0.0527, 0.3142, 0.6989], ["O", 0.6619, 0.3456, 0.9648], ["O", 0.4853, 0.4842, 0.6455], ["O", 0.1275, 0.9742, 0.913], ["O", 0.3314, 0.2869, 0.9213], ["O", 0.4913, 0.0012, 0.6459], ["O", 0.1315, 0.3382, 0.9617], ["Al", 0.1722, 0.9725, 0.6673], ["O", 0.5308, 0.2013, 0.9166], ["Al", 0.5152, 0.5937, 0.7466], ["Al", 0.5023, 0.8536, 0.6622], ["Nd", 0.6751, 0.6696, 0.8715], ["O", 0.5823, 0.4709, 0.7454], ["O", 0.8082, 0.5828, 0.8373]]}, "structure_after_r2scan": {"lattice_angstrom": [[9.228, 5.328, 0.0], [-9.228, 5.328, 0.0], [0.0, 0.0, 44.874]], "sites_fractional": [["Si", 0.0002, 0.5017, 0.6132], ["Si", 0.1671, 0.8273, 0.6087], ["Si", 0.0037, 0.9967, 0.6104], ["Si", 0.1662, 0.3282, 0.6105], ["Si", 0.3372, 0.669, 0.6099], ["Si", 0.3314, 0.1612, 0.609], ["Si", 0.4941, 0.4966, 0.61], ["Si", 0.6655, 0.8345, 0.6118], ["Si", 0.4983, 0.0012, 0.6091], ["Si", 0.6638, 0.3321, 0.6117], ["Si", 0.8228, 0.6586, 0.6131], ["Si", 0.8402, 0.1645, 0.6129], ["C", 0.1666, 0.6617, 0.5966], ["C", 0.3319, 0.9969, 0.5948], ["C", 0.1662, 0.1635, 0.5959], ["C", 0.3298, 0.4979, 0.5967], ["C", 0.5019, 0.8357, 0.596], ["C", 0.4982, 0.3308, 0.5965], ["C", 0.663, 0.666, 0.5975], ["C", 0.8358, 0.9979, 0.5979], ["C", 0.6711, 0.1674, 0.5985], ["C", 0.8319, 0.4983, 0.5983], ["C", 0.9953, 0.8263, 0.5978], ["C", 0.0003, 0.3339, 0.5982], ["Si", 0.1663, 0.665, 0.5546], ["Si", 0.3331, 0.9994, 0.5537], ["Si", 0.1665, 0.1661, 0.5542], ["Si", 0.3323, 0.4995, 0.5546], ["Si", 0.5004, 0.8337, 0.5543], ["Si", 0.4998, 0.3328, 0.5546], ["Si", 0.6664, 0.6669, 0.5551], ["Si", 0.8337, 0.9996, 0.5551], ["Si", 0.6684, 0.1674, 0.5553], ["Si", 0.8331, 0.4998, 0.5555], ["Si", 0.9981, 0.8315, 0.555], ["Si", 0.9997, 0.3338, 0.5554], ["C", 0.1667, 0.5, 0.5407], ["C", 0.3333, 0.8333, 0.5407], ["C", 0.1667, 1.0, 0.5407], ["C", 0.3333, 0.3333, 0.5407], ["C", 0.5, 0.6667, 0.5407], ["C", 0.5, 0.1667, 0.5407], ["C", 0.6667, 0.5, 0.5407], ["C", 0.8333, 0.8333, 0.5407], ["C", 0.6667, 1.0, 0.5407], ["C", 0.8333, 0.3333, 0.5407], ["C", 0.0, 0.6667, 0.5407], ["C", 0.0, 0.1667, 0.5407], ["Si", 0.1667, 0.5, 0.4985], ["Si", 0.3333, 0.8333, 0.4985], ["Si", 0.1667, 1.0, 0.4985], ["Si", 0.3333, 0.3333, 0.4985], ["Si", 0.5, 0.6667, 0.4985], ["Si", 0.5, 0.1667, 0.4985], ["Si", 0.6667, 0.5, 0.4985], ["Si", 0.8333, 0.8333, 0.4985], ["Si", 0.6667, 1.0, 0.4985], ["Si", 0.8333, 0.3333, 0.4985], ["Si", 0.0, 0.6667, 0.4985], ["Si", 0.0, 0.1667, 0.4985], ["C", 0.1667, 0.6667, 0.4844], ["C", 0.3333, 0.0, 0.4844], ["C", 0.1667, 0.1667, 0.4844], ["C", 0.3333, 0.5, 0.4844], ["C", 0.5, 0.8333, 0.4844], ["C", 0.5, 0.3333, 0.4844], ["C", 0.6667, 0.6667, 0.4844], ["C", 0.8333, 0.0, 0.4844], ["C", 0.6667, 0.1667, 0.4844], ["C", 0.8333, 0.5, 0.4844], ["C", 0.0, 0.8333, 0.4844], ["C", 0.0, 0.3333, 0.4844], ["Si", 0.1667, 0.6667, 0.4424], ["Si", 0.3333, 0.0, 0.4424], ["Si", 0.1667, 0.1667, 0.4424], ["Si", 0.3333, 0.5, 0.4424], ["Si", 0.5, 0.8333, 0.4424], ["Si", 0.5, 0.3333, 0.4424], ["Si", 0.6667, 0.6667, 0.4424], ["Si", 0.8333, 0.0, 0.4424], ["Si", 0.6667, 0.1667, 0.4424], ["Si", 0.8333, 0.5, 0.4424], ["Si", 0.0, 0.8333, 0.4424], ["Si", 0.0, 0.3333, 0.4424], ["C", 1.0, 0.5, 0.4285], ["C", 0.1667, 0.8333, 0.4285], ["C", 0.0, 0.0, 0.4285], ["C", 0.1667, 0.3333, 0.4285], ["C", 0.3333, 0.6667, 0.4285], ["C", 0.3333, 0.1667, 0.4285], ["C", 0.5, 0.5, 0.4285], ["C", 0.6667, 0.8333, 0.4285], ["C", 0.5, 1.0, 0.4285], ["C", 0.6667, 0.3333, 0.4285], ["C", 0.8333, 0.6667, 0.4285], ["C", 0.8333, 0.1667, 0.4285], ["Si", 1.0, 0.5, 0.3863], ["Si", 0.1667, 0.8333, 0.3863], ["Si", 0.0, 0.0, 0.3863], ["Si", 0.1667, 0.3333, 0.3863], ["Si", 0.3333, 0.6667, 0.3863], ["Si", 0.3333, 0.1667, 0.3863], ["Si", 0.5, 0.5, 0.3863], ["Si", 0.6667, 0.8333, 0.3863], ["Si", 0.5, 1.0, 0.3863], ["Si", 0.6667, 0.3333, 0.3863], ["Si", 0.8333, 0.6667, 0.3863], ["Si", 0.8333, 0.1667, 0.3863], ["C", 0.1667, 0.6667, 0.3722], ["C", 0.3333, 0.0, 0.3722], ["C", 0.1667, 0.1667, 0.3722], ["C", 0.3333, 0.5, 0.3722], ["C", 0.5, 0.8333, 0.3722], ["C", 0.5, 0.3333, 0.3722], ["C", 0.6667, 0.6667, 0.3722], ["C", 0.8333, 0.0, 0.3722], ["C", 0.6667, 0.1667, 0.3722], ["C", 0.8333, 0.5, 0.3722], ["C", 0.0, 0.8333, 0.3722], ["C", 0.0, 0.3333, 0.3722], ["H", 0.1667, 0.6667, 0.3484], ["H", 0.3333, 0.0, 0.3484], ["H", 0.1667, 0.1667, 0.3484], ["H", 0.3333, 0.5, 0.3484], ["H", 0.5, 0.8333, 0.3484], ["H", 0.5, 0.3333, 0.3484], ["H", 0.6667, 0.6667, 0.3484], ["H", 0.8333, 0.0, 0.3484], ["H", 0.6667, 0.1667, 0.3484], ["H", 0.8333, 0.5, 0.3484], ["H", 0.0, 0.8333, 0.3484], ["H", 0.0, 0.3333, 0.3484], ["Si", 0.9986, 0.5043, 0.0025], ["Si", 0.1647, 0.8322, 0.0002], ["Si", 0.0071, 0.0034, 0.9987], ["Si", 0.1612, 0.3354, 0.9987], ["Si", 0.329, 0.6679, 0.9991], ["Si", 0.3367, 0.1668, 0.0017], ["Si", 0.499, 0.497, 0.9995], ["Si", 0.6686, 0.8351, 0.9984], ["Si", 0.5057, 0.0062, 0.9984], ["Si", 0.6669, 0.3366, 0.0015], ["Si", 0.8335, 0.6685, 0.9993], ["Si", 0.8328, 0.1701, 0.9999], ["C", 0.1662, 0.6686, 0.015], ["C", 0.3337, 0.9983, 0.0136], ["C", 0.1687, 0.1712, 0.013], ["C", 0.3321, 0.5008, 0.0124], ["C", 0.5003, 0.8347, 0.0122], ["C", 0.5004, 0.3338, 0.0152], ["C", 0.6658, 0.6667, 0.0128], ["C", 0.8372, 0.0032, 0.0122], ["C", 0.6686, 0.1704, 0.0146], ["C", 0.8323, 0.5033, 0.0147], ["C", 0.9994, 0.8352, 0.0137], ["C", 0.9987, 0.3357, 0.0144], ["Si", 0.167, 0.6673, 0.0565], ["Si", 0.3335, 0.999, 0.0558], ["Si", 0.1667, 0.1676, 0.0557], ["Si", 0.333, 0.5, 0.0553], ["Si", 0.4999, 0.8334, 0.0551], ["Si", 0.5001, 0.3334, 0.0566], ["Si", 0.6664, 0.6665, 0.0554], ["Si", 0.8342, 0.0005, 0.0553], ["Si", 0.6669, 0.1672, 0.0562], ["Si", 0.8329, 0.5006, 0.0565], ["Si", 0.9995, 0.8336, 0.0559], ["Si", 0.9997, 0.3334, 0.0563], ["C", 0.1667, 0.5, 0.07], ["C", 0.3333, 0.8333, 0.07], ["C", 0.1667, 1.0, 0.07], ["C", 0.3333, 0.3333, 0.07], ["C", 0.5, 0.6667, 0.07], ["C", 0.5, 0.1667, 0.07], ["C", 0.6667, 0.5, 0.07], ["C", 0.8333, 0.8333, 0.07], ["C", 0.6667, 1.0, 0.07], ["C", 0.8333, 0.3333, 0.07], ["C", 0.0, 0.6667, 0.07], ["C", 0.0, 0.1667, 0.07], ["Si", 0.1667, 0.5, 0.1122], ["Si", 0.3333, 0.8333, 0.1122], ["Si", 0.1667, 1.0, 0.1122], ["Si", 0.3333, 0.3333, 0.1122], ["Si", 0.5, 0.6667, 0.1122], ["Si", 0.5, 0.1667, 0.1122], ["Si", 0.6667, 0.5, 0.1122], ["Si", 0.8333, 0.8333, 0.1122], ["Si", 0.6667, 1.0, 0.1122], ["Si", 0.8333, 0.3333, 0.1122], ["Si", 0.0, 0.6667, 0.1122], ["Si", 0.0, 0.1667, 0.1122], ["C", 0.1667, 0.6667, 0.1263], ["C", 0.3333, 0.0, 0.1263], ["C", 0.1667, 0.1667, 0.1263], ["C", 0.3333, 0.5, 0.1263], ["C", 0.5, 0.8333, 0.1263], ["C", 0.5, 0.3333, 0.1263], ["C", 0.6667, 0.6667, 0.1263], ["C", 0.8333, 0.0, 0.1263], ["C", 0.6667, 0.1667, 0.1263], ["C", 0.8333, 0.5, 0.1263], ["C", 0.0, 0.8333, 0.1263], ["C", 0.0, 0.3333, 0.1263], ["Si", 0.1667, 0.6667, 0.1683], ["Si", 0.3333, 0.0, 0.1683], ["Si", 0.1667, 0.1667, 0.1683], ["Si", 0.3333, 0.5, 0.1683], ["Si", 0.5, 0.8333, 0.1683], ["Si", 0.5, 0.3333, 0.1683], ["Si", 0.6667, 0.6667, 0.1683], ["Si", 0.8333, 0.0, 0.1683], ["Si", 0.6667, 0.1667, 0.1683], ["Si", 0.8333, 0.5, 0.1683], ["Si", 0.0, 0.8333, 0.1683], ["Si", 0.0, 0.3333, 0.1683], ["C", 1.0, 0.5, 0.1822], ["C", 0.1667, 0.8333, 0.1822], ["C", 0.0, 0.0, 0.1822], ["C", 0.1667, 0.3333, 0.1822], ["C", 0.3333, 0.6667, 0.1822], ["C", 0.3333, 0.1667, 0.1822], ["C", 0.5, 0.5, 0.1822], ["C", 0.6667, 0.8333, 0.1822], ["C", 0.5, 1.0, 0.1822], ["C", 0.6667, 0.3333, 0.1822], ["C", 0.8333, 0.6667, 0.1822], ["C", 0.8333, 0.1667, 0.1822], ["Si", 1.0, 0.5, 0.2244], ["Si", 0.1667, 0.8333, 0.2244], ["Si", 0.0, 0.0, 0.2244], ["Si", 0.1667, 0.3333, 0.2244], ["Si", 0.3333, 0.6667, 0.2244], ["Si", 0.3333, 0.1667, 0.2244], ["Si", 0.5, 0.5, 0.2244], ["Si", 0.6667, 0.8333, 0.2244], ["Si", 0.5, 1.0, 0.2244], ["Si", 0.6667, 0.3333, 0.2244], ["Si", 0.8333, 0.6667, 0.2244], ["Si", 0.8333, 0.1667, 0.2244], ["C", 0.1667, 0.6667, 0.2385], ["C", 0.3333, 0.0, 0.2385], ["C", 0.1667, 0.1667, 0.2385], ["C", 0.3333, 0.5, 0.2385], ["C", 0.5, 0.8333, 0.2385], ["C", 0.5, 0.3333, 0.2385], ["C", 0.6667, 0.6667, 0.2385], ["C", 0.8333, 0.0, 0.2385], ["C", 0.6667, 0.1667, 0.2385], ["C", 0.8333, 0.5, 0.2385], ["C", 0.0, 0.8333, 0.2385], ["C", 0.0, 0.3333, 0.2385], ["H", 0.1667, 0.6667, 0.2623], ["H", 0.3333, 0.0, 0.2623], ["H", 0.1667, 0.1667, 0.2623], ["H", 0.3333, 0.5, 0.2623], ["H", 0.5, 0.8333, 0.2623], ["H", 0.5, 0.3333, 0.2623], ["H", 0.6667, 0.6667, 0.2623], ["H", 0.8333, 0.0, 0.2623], ["H", 0.6667, 0.1667, 0.2623], ["H", 0.8333, 0.5, 0.2623], ["H", 0.0, 0.8333, 0.2623], ["H", 0.0, 0.3333, 0.2623], ["O", 0.4542, 0.9013, 0.7519], ["Nd", 0.1684, 0.9467, 0.7347], ["Al", 0.6111, 0.3277, 0.8877], ["Al", 0.1168, 0.4926, 0.8785], ["O", 0.542, 0.3953, 0.859], ["O", 0.378, 0.6002, 0.7284], ["O", 0.1912, 0.3633, 0.8181], ["O", 0.5453, 0.7351, 0.9079], ["Nd", 0.2193, 0.8809, 0.8761], ["Al", 0.4854, 0.8661, 0.9022], ["O", 0.9007, 0.5277, 0.7065], ["O", 0.0353, 0.7548, 0.796], ["O", 0.0313, 0.5031, 0.7863], ["O", 0.0252, 0.0041, 0.648], ["O", 0.5104, 0.6906, 0.8332], ["Al", 0.8261, 0.5108, 0.9363], ["O", 0.9935, 0.5088, 0.9654], ["O", 0.4574, 0.5559, 0.7809], ["Nd", 0.7565, 0.1124, 0.8468], ["O", 0.742, 0.1365, 0.7412], ["Al", 0.5016, 0.3233, 0.9418], ["O", 0.3242, 0.7684, 0.8058], ["Al", 0.994, 0.8249, 0.938], ["O", 0.3069, 0.7983, 0.9144], ["O", 0.6815, 0.8381, 0.9628], ["O", 0.8701, 0.1636, 0.6498], ["Nd", 0.2994, 0.5014, 0.6827], ["O", 0.6442, 0.9304, 0.7958], ["O", 0.1908, 0.6548, 0.858], ["O", 0.0, 0.5124, 0.6502], ["O", 0.7917, 0.7778, 0.8016], ["O", 0.141, 0.3247, 0.7638], ["O", 0.6077, 0.1558, 0.6942], ["Al", 0.5031, 0.2199, 0.7854], ["O", 0.3593, 0.2489, 0.7898], ["Nd", 0.8388, 0.5364, 0.7565], ["O", 0.3646, 0.6884, 0.6462], ["Al", 0.4463, 0.2861, 0.7282], ["Al", 0.474, 0.1608, 0.6716], ["O", 0.4924, 0.4724, 0.9633], ["Al", 0.7129, 0.8752, 0.9257], ["O", 0.7886, 0.6379, 0.6499], ["Al", 0.0264, 0.1647, 0.6698], ["O", 0.6581, 0.8496, 0.6486], ["O", 0.0065, 0.8521, 0.8554], ["O", 0.4823, 0.1586, 0.7465], ["Al", 0.3689, 0.7265, 0.8418], ["O", 0.2557, 0.2111, 0.7296], ["Al", 0.0826, 0.1996, 0.7322], ["O", 0.047, 0.8154, 0.6897], ["O", 0.7059, 0.2916, 0.8598], ["O", 0.2984, 0.6552, 0.9631], ["Al", 0.8414, 0.8494, 0.7646], ["O", 0.2098, 0.6561, 0.6954], ["O", 0.1147, 0.4982, 0.9183], ["Al", 0.4747, 0.9271, 0.7899], ["Al", 0.6808, 0.4053, 0.834], ["Al", 0.9806, 0.357, 0.9442], ["O", 0.6601, 0.768, 0.7542], ["Al", 0.6092, 0.4849, 0.6703], ["O", 0.271, 0.4618, 0.8769], ["Al", 0.9548, 0.9592, 0.8772], ["O", 0.3234, 0.1342, 0.6453], ["O", 0.1463, 0.8133, 0.9637], ["O", 0.8652, 0.8613, 0.9132], ["O", 0.4935, 0.8731, 0.701], ["O", 0.6633, 0.4754, 0.9143], ["Al", 0.5951, 0.7286, 0.7961], ["Al", 0.9192, 0.7504, 0.8235], ["Al", 0.0537, 0.6505, 0.6814], ["O", 0.5333, 0.0342, 0.9633], ["O", 0.6053, 0.6097, 0.698], ["Al", 0.5604, 0.0471, 0.7264], ["O", 0.497, 0.08, 0.8068], ["Nd", 0.3407, 0.5035, 0.9279], ["O", 0.6737, 0.372, 0.7958], ["O", 0.9955, 0.668, 0.9195], ["O", 0.8363, 0.1907, 0.963], ["Al", 0.2113, 0.1178, 0.9379], ["O", 0.3511, 0.1691, 0.9653], ["O", 0.1888, 0.7444, 0.7488], ["O", 0.1714, 0.8226, 0.6445], ["O", 0.7859, 0.9229, 0.8631], ["O", 0.0028, 0.0513, 0.7023], ["O", 0.6459, 0.3316, 0.6486], ["Nd", 0.8257, 0.8118, 0.6893], ["O", 0.1637, 0.3089, 0.6469], ["Al", 0.0485, 0.3524, 0.7941], ["O", 0.8459, 0.6679, 0.9623], ["Al", 0.3378, 0.7452, 0.7262], ["O", 0.3139, 0.0243, 0.6934], ["Al", 0.7913, 0.0774, 0.7727], ["O", 0.0413, 0.0044, 0.9619], ["O", 0.8259, 0.3412, 0.9232], ["Al", 0.667, 0.1624, 0.9377], ["Nd", 0.8413, 0.3081, 0.6882], ["O", 0.4591, 0.8908, 0.8639], ["O", 0.9297, 0.0383, 0.7599], ["O", 0.6616, 0.011, 0.9144], ["O", 0.0962, 0.1323, 0.8705], ["Al", 0.1614, 0.6785, 0.9398], ["Al", 0.1535, 0.3006, 0.856], ["O", 0.4896, 0.3221, 0.6902], ["Al", 0.3079, 0.3767, 0.7871], ["O", 0.9114, 0.7741, 0.7408], ["Al", 0.1521, 0.6898, 0.7863], ["O", 0.9975, 0.3253, 0.8616], ["O", 0.8776, 0.2023, 0.8015], ["O", 0.0602, 0.3009, 0.7003], ["O", 0.665, 0.3491, 0.9644], ["O", 0.4811, 0.4897, 0.646], ["O", 0.1434, 0.9662, 0.9147], ["O", 0.3333, 0.2857, 0.9208], ["O", 0.4925, 0.0025, 0.6458], ["O", 0.1334, 0.3349, 0.9617], ["Al", 0.1769, 0.9645, 0.6656], ["O", 0.5341, 0.1957, 0.9162], ["Al", 0.535, 0.5948, 0.7397], ["Al", 0.5021, 0.8571, 0.6631], ["Nd", 0.6406, 0.646, 0.8691], ["O", 0.5799, 0.453, 0.7442], ["O", 0.7964, 0.5895, 0.8403]]}, "definitions": "The barrier for holes is the channel's valence edge less the insulator's, and that for electrons is the insulator's conduction edge less the channel's. By our own rule, the glass's valence edge passes over one filled level for every 20 anions, which in oxides usually puts it 0.2 to 0.7 eV under the highest, and with nitrogen can put it further. Its conduction edge passes over up to as many empty levels that are spread over fewer than ten atoms.", "run_times": ["r²SCAN and HSE06 on the channel's crystal in our DFT code (8 atoms): 8 s on 16 vCPUs (Intel Xeon).", "melt, quench and vibrations of the glass with PET-MAD, 6 runs (115 atoms): 941 to 2,839 s each on 4 vCPUs (AMD EPYC, Intel Xeon).", "r²SCAN relaxation of the glass in our DFT code, 6 runs (115 atoms): 229 to 498 s each on 16 vCPUs (AMD EPYC, Intel Xeon).", "levels of the glass in our DFT code, once with HSE06 and twice with dielectric-dependent PBE0, 6 runs (115 atoms): 176 to 435 s each on 16 vCPUs (AMD EPYC, Intel Xeon).", "melt and quench of the insulator on the channel with PET-MAD, 10 runs (290 atoms): 1,314 to 1,888 s each on 16 vCPUs (AMD EPYC).", "r²SCAN relaxation of the stack in our DFT code, 10 runs (386 atoms): 191 to 521 s each on 16 vCPUs (AMD EPYC)."]}